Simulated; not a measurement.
{"fragment": "Al(Me-amd)(CH3)2", "formula": "AlC6H15N2", "abbreviations": {"Me-amd": "N,N'-dimethylacetamidinate, C4H9N2"}, "face": "η₂-CuAl(001)", "about": "Part of a network of reactions for the thermal atomic layer deposition of CuAl on itself. The slab was cut from the crystal at rev-vdW-DF2's lattice (a = 12.064, b = 4.085, c = 6.914 Å), and is 11.3 Å thick, with its lowest 70% of atoms held and Al and Cu outermost. That cell is monoclinic, with β = 124.9°. In rev-vdW-DF2 it had the lowest surface energy of 43 endings of 6 low-index faces that aren't polar, each in its smallest cell, at chemical potentials midway between those of the film's equilibria with its two neighbouring solids. In rev-vdW-DF2's tests of this slab with Cl, CO and an adatom, a finer k-mesh than the energies' moved an energy of adsorption by up to 0.02 eV (1.6%), a wider cell (where the site was the same) by 0.01 eV (1.1%), and more held layers by 0.05 eV (3.6%), where the percentages are of those energies' mean size. The film is taken to be this form of the crystal, though it may grow in another, or be amorphous.", "method": "Plane-wave PAW DFT. rev-vdW-DF2 made the structures and vibrations, from starts that learned potentials proposed, and r²SCAN+rVV10, optB88-vdW and RPBE are single points on those structures. optB88-vdW is close kin to rev-vdW-DF2, so their agreement shows little, and RPBE has no dispersion, so it binds large fragments too weakly. A star marks what is adsorbed. Each fragment is alone in its cell on a clean face, where a film that grows is crowded and rough. Energies are electronic, with no zero-point energy unless they say so. The slab is Al60Cu55, with its lowest 80 atoms held, in a cell of 1.23 nm² by 30 Å, with a dipole correction. Its k-mesh is 2×2 shifted for structures and 3×3 shifted for energies, which are extrapolated from a Gaussian smearing of 0.2 eV. Each energy had a search for lower electronic states. rev-vdW-DF2's also tested for a magnet, and the other methods have spin only where it found one. Free molecules and solids were relaxed in rev-vdW-DF2 too, in cells and meshes of their own, and each method has one cutoff for them and the slab. Atoms count as bonded within 1.22 times the sum of their covalent radii plus 0.1 Å, and hollows of different stacking aren't told apart. Wavenumbers are with the slab held still, so by the reduced mass the stretch of a bond to one of its atoms is too low, by up to about half where that atom is much the lighter.", "search": "The learned potential PET-MAD relaxed 112 starts, which were made by docking it at random sites. It then tried 96 changes to the lowest. Another learned potential relaxed 144 more starts. DFT relaxed 5 of the proposed structures.", "known_errors": ["Against 9 binding energies of H, O and small molecules on Ru, Rh and Ir, derived from measurements, the mean absolute error was 0.33 eV (29% of the mean size) in rev-vdW-DF2, 0.49 (43%) in r²SCAN+rVV10, 0.33 (29%) in optB88-vdW and 0.29 (25%) in RPBE. In rev-vdW-DF2, all of them were too strong. RPBE's error is mostly that of NH₃ and two alkanes, which it binds too weakly or not at all. In rev-vdW-DF2, 7 differences between them of over 0.2 eV (0.61 on average) were 25% off, and 100% had the right sign. So rev-vdW-DF2 missed our pass mark (0.2 eV and 25%, with differences under 50% off and 85% right in sign). Trends between faces are barely tested. No measured case had a halogen, a precursor or a large ligand, or was on Mo or a compound.", "In all 26 whole reactions that were checked against tabulated enthalpies (of metal halides, carbonyls and RuO₄), all four methods put the way from the gaseous precursor to the film too far uphill, by a mean 1.6 to 1.9 eV a molecule (47% to 57% of the mean size). Their spread doesn't show this error, and how it's shared among the steps is unknown.", "A random 75 early fragments were searched again, about three times as hard and from another seed. In rev-vdW-DF2 that found a state over 0.1 eV lower (3% of a mean formation energy) in 6 of them, by at most 0.8 eV. The larger ones among them had had about 50 to 65 starts on PET-MAD, where later ones have 112."], "first_starts_that_became_something_else_on_PET-MAD": {"Al(Me-amd)(CH3)* + CH3*": 8}, "adsorption_energy_eV": {"reaction": "Al(Me-amd)(CH3)2(g) → Al(Me-amd)(CH3)2*", "rev-vdW-DF2": -1.91, "r²SCAN+rVV10": -1.99, "optB88-vdW": -2.12, "RPBE": -0.1, "range": "2.02 eV, 132% of their mean size (0.21 eV without RPBE)", "signs": "agree"}, "formation_energy_eV": {"reaction": "Al(solid) + 6 CH4(g) + 2 NH3(g) → Al(Me-amd)(CH3)2* + 7.5 H2(g)", "rev-vdW-DF2": 2.68, "r²SCAN+rVV10": 3.27, "optB88-vdW": 2.17, "RPBE": 5.54, "range": "3.37 eV, 99% of their mean size (1.10 eV without RPBE)", "signs": "agree"}, "desorption": {"about": "Whole, by detailed balance with an ideal gas, assuming that every collision sticks with no barrier, on 15 sites a nm². It may react sooner. The adsorbate's atoms vibrate harmonically on a rigid slab, with imaginary modes and those under 50 cm⁻¹ raised to that, which understates the entropy of what is loosely bound.", "°C": [200, 300, 400], "rev-vdW-DF2_zero_point_change_on_adsorbing_eV": 0.03, "free_energy_of_adsorption_at_10_Pa_eV": {"rev-vdW-DF2": [-0.22, 0.14, 0.48], "r²SCAN+rVV10": [-0.3, 0.05, 0.4], "optB88-vdW": [-0.43, -0.08, 0.27]}, "log10_rate_constant_per_s": {"rev-vdW-DF2": [1.5, 5.0, 7.4], "r²SCAN+rVV10": [0.7, 4.3, 6.8], "optB88-vdW": [-0.8, 3.1, 5.8], "range": [2.3, 1.9, 1.6]}, "unbound_at_this_structure_or_too_weakly_bound_for_a_rate_in": ["RPBE"]}, "in_rev-vdW-DF2": {"bonded": "N to 1 Al (×2); C to 1 Al", "bonds_to_the_slab_Å": {"N14–Al(s)": [2.0], "C15–Al(s)": [2.07], "N20–Al(s)": [2.0]}, "own_bonds_Å": {"Al1–C2": 1.98, "Al1–C6": 1.98, "Al1–N14": 1.99, "C10–N14": 1.48, "Al1–C15": 2.49, "N14–C15": 1.55, "C15–C16": 1.53, "Al1–N20": 1.99, "C15–N20": 1.56, "N20–C21": 1.48}, "bader_charge_e": -1.61, "bader_charges_e": {"Al1": 2.33, "C2": -0.68, "C6": -0.72, "C10": 0.29, "N14": -1.45, "C15": -0.1, "C16": 0.0, "N20": -1.45, "C21": 0.29}, "work_function_eV": {"clean": 4.09, "with_it": 3.98}, "largest_move_of_a_slab_atom_Å": 0.41, "wavenumbers_cm-1": "53 69 80 83 105 112 136 158 171 193 218 221 232 262 273 293 308 328 332 365 412 489 501 522 554 580 602 629 643 660 696 706 750 982 1006 1030 1052 1067 1101 1105 1131 1157 1173 1196 1348 1383 1392 1395 1396 1408 1410 1423 1423 1441 1443 1458 1459 2884 2886 2893 2918 2937 2953 2963 2963 2968 2996 2997 3000 3002 3004 3014", "poses_and_their_eV_above_it_on_the_structures_mesh": [["N to 1 Al (×2); C to 1 Al", 0.0], ["Al to 2 Al and 1 Cu; C to 1 Al; N to 1 Al (×2)", 0.11], ["Al to 1 Al and 1 Cu; N to 1 Al (×2)", 0.17], ["Al to 2 Al and 1 Cu; C to 1 Al; N to 1 Al (×2)", 0.22], ["Al to 1 Cu; N to 1 Al", 0.32]], "structure_Å": "Al1 0.00 0.00 3.03; C2 0.21 0.31 4.98; H3 -0.78 0.19 5.45; H4 0.62 1.26 5.34; H5 0.83 -0.50 5.40; C6 -1.08 -1.66 2.88; H7 -2.11 -1.40 3.18; H8 -0.69 -2.35 3.65; H9 -1.15 -2.23 1.94; C10 -1.12 2.71 2.79; H11 -1.01 3.70 2.33; H12 -0.78 2.77 3.84; H13 -2.19 2.45 2.79; N14 -0.39 1.67 2.02; C15 1.14 1.89 1.88; C16 1.69 2.82 2.97; H17 1.50 2.49 4.00; H18 2.78 2.93 2.84; H19 1.27 3.82 2.84; N20 1.66 0.43 2.03; C21 2.92 0.29 2.80; H22 3.75 0.85 2.34; H23 3.20 -0.78 2.81; H24 2.81 0.62 3.85; Al(s) -1.32 1.38 0.28; Al(s) 1.68 2.80 0.10; Al(s) 1.88 -0.51 0.28"}, "run_times": ["a search for a fragment's poses with the learned potential PET-MAD (139 atoms): 1,678 s on 16 vCPUs (Intel Xeon).", "relaxations with a learned potential, and not DFT (139 atoms): 36 s on one shared H100.", "rev-vdW-DF2 relaxation of a slab, 6 runs (115 to 139 atoms): 109 to 443 s each on 16 vCPUs (AMD EPYC, Intel Xeon).", "rev-vdW-DF2 single point on a slab, with a search for lower electronic states, 3 runs (115 to 139 atoms): 36 to 521 s each on 16 vCPUs (AMD EPYC).", "r²SCAN+rVV10 single point on a slab, with a search for lower electronic states, 2 runs (115 to 139 atoms): 228 to 269 s each on 16 vCPUs (AMD EPYC).", "optB88-vdW single point on a slab, with a search for lower electronic states, 2 runs (115 to 139 atoms): 125 to 135 s each on 16 vCPUs (Intel Xeon).", "RPBE single point on a slab, with a search for lower electronic states, 2 runs (115 to 139 atoms): 85 to 212 s each on 16 vCPUs (AMD EPYC, Intel Xeon).", "rev-vdW-DF2 force constants of an adsorbate by finite differences in the DFT code, 4 runs (139 atoms): 789 to 3,346 s each on 16 vCPUs (AMD EPYC, Intel Xeon)."]}